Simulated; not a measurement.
{"formula": "YCu2O4", "space_group": "C2/c", "property": "lattice thermal conductivity", "of": {"temperature_K": 600}, "method": {"name": "the phonons' Boltzmann equation with three-phonon, four-phonon and isotope scattering but none by spins, and wave-like tunnelling between branches, on forces from r²SCAN", "program": "The DFT code, phono3py 4.13 and FourPhonon 1.3, with our own scripts for the force constants", "known_error": "In our test of r²SCAN near 300 K on 44 crystals that are bonded in three dimensions, it lay typically 13% above single crystals' measured values and 50% above polycrystals', and one in ten was off by a factor of 2. None of those was a metal or a magnet, or held hydrogen."}, "notes": ["Those differ slightly, which adds to the error of any difference between the runs, and can by itself fail a check.", "The crystal is taken as perfectly ordered, and any mixing of its elements on one kind of site, as in a solid solution, would usually lower the conductivity, and greatly if their masses differ widely.", "The conductivity is a mean over directions, for the perfect lattice as it is at 0 K, whether or not that survives to this temperature.", "The force constants were fitted to the forces in 98 randomly displaced supercells, with Born charges found by perturbation theory with PBEsol+U, on the crystal as relaxed in that, with a U of 7 eV on Cu.", "The forces are those of the antiferromagnetic state that was calculated, at 0 K. Heat that the spins carry is left out, and so is their scattering of phonons. That scattering would lower the lattice's part, above all where the spins are disordered. In our test at 300 K, MnF₂, MnO and MnTe, and NiO and Fe₂O₃ with a U, came out at 0.7 to 1.4 times their measured conductivities, but Cr₂O₃ at 3.4 times.", "The strongest bonds set the cubic forces' share, which says little of a loosely held atom.", "The carriers' medians are weighted by the heat that each mode carries, and that of the free path needn't be the product of the other two. These medians follow whichever modes still carry the heat, so more scattering can raise them.", "Branches are counted from the lowest at each wavevector.", "The phonons' mesh has 630 wavevectors, and a listed mode's share of the heat is that of all its equivalent wavevectors together. The modes nearest Γ also stand for the longer waves that the mesh misses, so their shares, and those of the lowest frequencies, depend on the mesh.", "Tunnelling between branches is in the conductivity, and is left out of the shares of the heat and of the medians.", "The grains' walls are taken to scatter every phonon. The values by axis within one grain have the bulk crystal's tunnelling.", "An element's sites are numbered in the order in which the structure lists them.", "The heat capacity and the diffusivity too are the vibrations' alone.", "Wavevectors q are in the reciprocal axes of the conventional cell.", "The remaining notes are on the crystal's structure and ground state.", "r²SCAN can choose the wrong magnetic order, or give one to a crystal that really has none."], "caution": "The crystal's structure or ground state is in some doubt; see the notes after the results.", "values": {"conductivity_W_per_m_K": 8.5, "conductivity_by_axis_W_per_m_K": {"a": 8.5, "b": 8.9, "c": 8.6}, "principal_conductivities_W_per_m_K": [7.7, 8.7, 8.9], "isotopically_pure_conductivity_W_per_m_K": 8.5, "conductivity_in_100_nm_grains_W_per_m_K": 6.0, "conductivity_by_axis_within_one_100_nm_grain_W_per_m_K": {"a": 5.9, "b": 6.6, "c": 5.9}, "frequency_below_which_heat_is_carried_in_100_nm_grains_cm-1": {"50%": 96, "90%": 215}, "percent_of_heat_by_the_lowest_three_branches_in_100_nm_grains": 72, "lattice_thermal_diffusivity_mm2_per_s": 2.4, "isochoric_heat_capacity_MJ_per_m3_K": 3.56, "heat_carriers": {"median_free_path_nm": 31, "median_speed_km_per_s": 3.3, "median_lifetime_ps": 8.3, "percent_of_heat_capacity_that_carries_half_the_heat": 1.0}, "frequency_below_which_heat_is_carried_cm-1": {"50%": 77, "90%": 181}, "percent_of_heat_by_frequency_cm-1": {"0 to 50": 23, "50 to 100": 42, "100 to 150": 20, "150 to 200": 7, "200 to 250": 3, "250 to 300": 1, "over 300": 4}, "percent_of_heat_by_branch": {"1": 32, "2": 23, "3": 24, "4": 3, "5": 2, "6": 1, "7 to 42": 13}, "modes_that_carry_the_most_heat": [{"branch": 3, "at": "q = (1/7, 0, 0)", "equivalent_wavevectors": 2, "frequency_cm-1": 53, "speed_km_per_s": 6.2, "lifetime_ps": 24, "percent_of_heat": 2.1}, {"branch": 3, "at": "q = (1/7, 0, −1/9)", "equivalent_wavevectors": 2, "frequency_cm-1": 47, "speed_km_per_s": 6.6, "lifetime_ps": 23, "percent_of_heat": 1.8}, {"branch": 3, "at": "q = (1/7, 1/5, −1/9)", "equivalent_wavevectors": 4, "frequency_cm-1": 69, "speed_km_per_s": 7.0, "lifetime_ps": 11, "percent_of_heat": 1.8}, {"branch": 1, "at": "q = (1/7, 0, −1/9)", "equivalent_wavevectors": 2, "frequency_cm-1": 17, "speed_km_per_s": 2.5, "lifetime_ps": 160, "percent_of_heat": 1.8}, {"branch": 3, "at": "q = (0, 1/5, 0)", "equivalent_wavevectors": 2, "frequency_cm-1": 56, "speed_km_per_s": 7.9, "lifetime_ps": 14, "percent_of_heat": 1.6}, {"branch": 3, "at": "q = (1/7, 1/5, 0)", "equivalent_wavevectors": 4, "frequency_cm-1": 72, "speed_km_per_s": 6.7, "lifetime_ps": 9.9, "percent_of_heat": 1.6}, {"branch": 2, "at": "q = (1/7, 0, −1/9)", "equivalent_wavevectors": 2, "frequency_cm-1": 24, "speed_km_per_s": 3.5, "lifetime_ps": 70, "percent_of_heat": 1.5}, {"branch": 3, "at": "q = (0, 0, 1/9)", "equivalent_wavevectors": 2, "frequency_cm-1": 56, "speed_km_per_s": 6.0, "lifetime_ps": 19, "percent_of_heat": 1.5}], "heat_capacity_weighted_anharmonic_linewidth_percent_of_frequency": 2.1, "cubic_forces_at_classical_thermal_displacements_percent_of_harmonic": 23, "four_phonon_percent_of_heat_carrying_phonons_scattering": 6, "tunnelling_percent_of_conductivity": 7}, "structure": {"cell": {"a": 7.843, "b": 9.561, "c": 5.599, "beta": 133.68}, "sites": [["Y", "4e", 0, 0.3752, 0.25], ["Cu", "4a", 0, 0, 0], ["Cu", "4c", 0.25, 0.25, 0], ["O", "8f", 0.154, 0.1786, 0.1954], ["O", "8f", 0.2106, 0.425, 0.0995]], "relaxed_in": "r²SCAN", "starting_structure": "a calculated one from the Materials Project"}, "ground_state": {"method": "r²SCAN", "program": "dft", "energy_above_hull_meV_per_atom": 0, "magnetic_order": "antiferromagnetic"}, "notes_on_the_results": {"notes": ["The direction of the lowest principal value lies 22° from the normal to b and c.", "The conductivity would be 6% higher without four-phonon scattering, and unchanged in the relaxation-time approximation.", "Our own correction for the longest sound waves, which phono3py's mesh samples poorly, gives 12% of the conductivity.", "Tunnelling isn't calculated again for the mean values without four-phonon scattering, with one isotope of each element and in grains, but is held at 0.55 W/(m K).", "By the fitted force constants, the lowest optical mode at Γ is 155 cm⁻¹, moving the atoms mostly along c, with 75% of its kinetic energy on Cu (71% on Cu1) and 22% on Y; and the lowest mode of the waves that double the cell, at q = (1/2, 1/2, 1/2), is 89 cm⁻¹, with 52% of its kinetic energy on Y, 25% on Cu (25% on Cu1) and 23% on O (14% on O1).", "A separate calculation of its harmonic spectrum, by frozen waves, found no imaginary mode at its own wavevectors.", "The remaining notes are on the crystal's structure and ground state.", "Without a U, the gap in r²SCAN of a compound with moments on an open d shell can be several times too narrow."]}, "run_times": {"this_property": ["Drawing of randomly displaced supercells: 2 s on 4 vCPUs (Intel Xeon).", "r²SCAN single point, 103 runs (spin-polarised): from 35 s (42 atoms, 32 k-points) to 4.0 min (70 atoms, 72 k-points) on 16 vCPUs (AMD EPYC), summing to 2.4 h.", "r²SCAN single point (56 atoms, 32 k-points, spin-polarised): 4.1 min on 16 vCPUs (AMD EPYC).", "PBEsol+U single point, 4 runs (14 atoms, spin-polarised): from 9 s (36 k-points, light settings) to 15 s (60 k-points) on 4 vCPUs (AMD EPYC), summing to 47 s.", "PBEsol+U single point, 2 runs (14 atoms, spin-polarised): 22 s (245 k-points) and 24 s (256 k-points) on 16 vCPUs (AMD EPYC).", "PBEsol+U search for the lowest filling of the orbitals, 2 runs (14 atoms, 16 k-points, spin-polarised, light settings): 7 to 16 s each on 4 vCPUs (AMD EPYC).", "PBEsol+U relaxation (14 atoms, 120 k-points, spin-polarised, 7 steps): 30 s on 16 vCPUs (AMD EPYC).", "PBEsol+U single point with band energies, 3 runs (14 atoms, 245 k-points, spin-polarised): from 18 s (bands at 15 k-points) to 50 s (bands at 448 k-points) on 16 vCPUs (AMD EPYC), summing to 87 s.", "PBEsol+U DFPT permittivity and Born charges with their ground state (14 atoms, 245 k-points, 768-point k-mesh for the field's response in a reduced basis, spin-polarised): 8.7 min on 32 vCPUs (AMD EPYC).", "phono3py and FourPhonon, phonon Boltzmann transport with three-phonon scattering and randomly sampled four-phonon processes, after a fit of force constants to given forces (14 atoms, 630 three-phonon q-points): 5.2 min on 16 vCPUs (Intel Xeon).", "Together these used 47 vCPU-hours."]}}